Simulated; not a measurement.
{"formula": "Zr5AsP4", "space_group": "Immm", "property": "plasma frequency and Fermi velocity", "method": {"name": "r²SCAN", "program": "The DFT code and BoltzTraP2 26.3.1", "known_error": "In our tests on 28 metals, its plasma frequencies missed the measured ones by 13% in the median and were mostly too high, most of all in the magnets Fe and FeSn, at 1.7 and 2.6 times the measured."}, "notes": ["BoltzTraP2 interpolated the bands from 1296 irreducible k-points. The sums over the Fermi surface are at 300 K, without spin–orbit coupling. The plasma frequency is Drude's, unscreened. All electrons are taken to have one mean free path λ, which isn't calculated. Correlations that make electrons heavier are left out."], "values": {"plasma_frequency_eV": 5.77, "rms_fermi_velocity_1e5_m_per_s": 7.17, "resistivity_times_mean_free_path_1e-16_ohm_m2": 11.2, "lowest_plasma_frequency_eV": 5.18, "highest_plasma_frequency_eV": 6.38, "resistivity_times_mean_free_path_along_best_axis_1e-16_ohm_m2": 9.39, "resistivity_times_mean_free_path_along_worst_axis_1e-16_ohm_m2": 13.6}, "structure": {"cell": {"a": 3.761, "b": 5.329, "c": 18.839}, "sites": [["Zr", "2a", 0, 0, 0], ["Zr", "4i", 0, 0, 0.1999], ["Zr", "4i", 0, 0, 0.3942], ["As", "2d", 0.5, 0, 0.5], ["P", "4j", 0.5, 0, 0.0999], ["P", "4j", 0.5, 0, 0.2982]], "relaxed_in": "r²SCAN", "starting_structure": "a calculated one from the Alexandria database"}, "ground_state": {"method": "r²SCAN", "program": "dft", "energy_above_hull_meV_per_atom": 72, "magnetic_order": "none"}, "notes_on_the_results": {"notes": ["The plasma frequency is 6.38 eV along b, 5.69 along a and 5.18 along c, with a root mean square of 5.77. On their own k-mesh, these sums have 0.47 states per eV and atom at the Fermi level.", "The resistivity times λ is 9.39 × 10⁻¹⁶ Ω m² along b, 11.3 along a and 13.6 along c, with a harmonic mean of 11.2."]}, "run_times": {"this_property": ["r²SCAN single point with band energies, 7 runs (10 atoms, 288 k-points): from 9 s (bands at 197 k-points) to 34 s (bands at 1,296 k-points) on 16 vCPUs (Intel Xeon), summing to 1.9 min.", "BoltzTraP2, band interpolation and Boltzmann transport, 4 runs (10 atoms, 9 bands): from 8 s (197 irreducible k-points) to 15 s (1,296 irreducible k-points) on 4 vCPUs (AMD EPYC), summing to 41 s.", "Together these used 33 vCPU-minutes."]}}